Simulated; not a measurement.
{"property": "core-level binding energies and their shifts (XPS)", "surface": "α-cristobalite SiO₂(101) with 4.9 NH₂ per nm²", "species": "O (oxygen atom), after a reaction on the surface. It has become H2NO (with NH2 from the slab, bonded to the surface's Si). Within the slab 1 Si–N bond opened.", "structure_from": "r²SCAN+rVV10 in our DFT code relaxed it, after a search with a learned potential. That search was for the whole adsorbate and met this product on the way, so other products may lie lower, and the barrier to it wasn't calculated. In that functional it lies at -3.17 eV from the clean slab and the free adsorbate.", "series": ["Core levels of the products of the adsorption of single atoms on α-cristobalite SiO₂(101) with 4.9 NH₂ per nm², changing the element", "Core levels of the products of the adsorption of OHx on α-cristobalite SiO₂(101) with 4.9 NH₂ per nm², changing the number of H", "Core levels of the products of the adsorption of O on α-cristobalite SiO₂(101), changing how the surface is ended"], "slab": "The slab was cut from the bulk crystal, with two sheets of tetrahedra. Its lowest layers are held at the bulk's places, and their cut bonds are capped with H. Its top was annealed with the learned potential PET-MAD-S 1.6, and r²SCAN+rVV10 then chose among several forms. Here its cell has 57 O, 32 Si, 24 H and 8 N in all, on 1.63 nm², which makes 0.61 of the added species per nm². Its top sheet keeps the crystal's tilts. In r²SCAN+rVV10 another pattern of tilts is lower, by 9 meV for each NH₂. The clean face is metastable, as a rearranged form of a slab of 120 atoms lies about 0.1 eV lower in r²SCAN+rVV10.", "definition": "A binding energy is the energy that takes one electron out of that atom's core shell, with the other electrons relaxed and the nuclei held, as in the main line of an X-ray photoelectron spectrum (XPS). It counts from the clean face's vacuum level, with the substrate's own lines held where they are on the clean face, as spectra are aligned in practice. A measured spectrum counts from the sample's Fermi level, and so lies several eV lower, so it's the distances between the lines here, the substrate's included, that compare with one. A shift is this line less the other, so that a positive one is a higher binding energy. Its initial-state part is the change in the depth of the shell's Kohn–Sham level without a hole, and its final-state part is the rest, which is negative where the hole is better screened. Satellites, multiplets and vibrations are left out.", "method": "Plane-wave PAW DFT in VASP 6.6.1, in r²SCAN, HSE06 and PBEsol, all on that one structure, with a cutoff of 450 eV, real-space projectors, Gaussian smearing of 0.05 eV, the Γ point, and the Coulomb kernel cut off across the vacuum. The PAW files are O, Si_GW, H and N_GW. Each energy is the difference of two self-consistent total energies, with and without the hole (ΔSCF). The hole is spherical and has no spin, and the rest of the core is frozen. The runs have no spin. The electron leaves the slab. Our own classical correction turns the thin slab, with a hole in every cell, into a thick solid with one hole. It treats the hole as a charge in a layered dielectric (after Komsa and Pasquarello, Phys. Rev. Lett. 110, 095505, 2013), whose permittivity is the slab's own answer to a field in r²SCAN. With a hole the bands' fillings are held, with few or no empty bands, so VASP's warnings of too few bands and of their order are expected. The energy is minimised until a step gains under 3 meV, or for at most 16 steps (twice, if those still gain over 30), in PBEsol from the ground state's orbitals, and then in each other functional from the last one's. That aims at the state which grows out of the ground state, though where the hole pulls an empty level down, electrons can drift into it. Charges are Bader's, from critic2, and count the hole's own. They're only a rough guide to a shift, since a hole makes its atom's basin swell, and the border between two atoms of one element moves easily. So a species' gain of Bader electrons overstates what the hole draws from the slab, most of all where its atom is bonded to the surface. A bond here is a distance within about 0.4 Å of the sum of two covalent radii.", "scale": "The calculation gives only differences, so each functional is made to match one measured line of each element, which no shift depends on: O 1s at 539.9 eV in H2O gas (as given by Ozaki et al., 2016); Si 2p3/2 at 107.1 eV in SiH4 gas (our estimate from the 107.3 eV that Ozaki et al., 2016 give for Si 2p, which we take for the doublet's centre); N 1s at 405.52 eV in NH3 gas (as given by Jana and Herbert, 2023).", "known_errors": "Our lab check was on OH, water and small molecules on oxides, half of them on TiO₂. r²SCAN missed 14 measured shifts between two lines of one element in one sample by 0.30 eV on average, or 11% of their mean size (HSE06 by 0.31 eV and PBEsol by 0.29 eV), and by 1.1 at most, and had the right sign in 14 of the 14 of 0.2 eV or more. It missed 4 distances between lines of unlike elements by 0.34 eV on average, or 0.16% (HSE06 by 0.26 eV and PBEsol by 0.53 eV), and by 0.5 at most. That met our own marks. It had no case like this one, with such a species on this sort of substrate, so these values' errors may be larger. On the molecules by which we chose the PAW files, r²SCAN's shifts differed on average from those of all-electron PySCF, whose whole core relaxes, by 0.03 eV for O (2%; 8 molecules; 0.05 eV in the final-state part alone), 0.18 eV for Si (7%; 6 molecules; 0.11 eV in the final-state part alone) and 0.04 eV for N (1%; 8 molecules; 0.02 eV in the final-state part alone). In tests on a few insulators and semiconductors, a line moved by 0.03 eV on average and 0.16 at most with the holes twice as far apart, at the same coverage (21 holes, in PBEsol); by 0.03 eV on average and 0.10 at most with a thicker slab (9 holes, in PBEsol); by 0.01 eV on average and 0.08 at most with a finer k-mesh (15 holes, in PBEsol); by 0.03 eV on average and 0.13 at most with a cutoff of 600 eV and exact projectors (9 holes, in r²SCAN). Between our thin slabs of one compound, the distance of the substrate's own lines from each other varies by up to about 0.4 eV (0.7 in SrTiO₃). No shift of a surface species from a free molecule was checked against measurements, and such a one also has the error of the face's vacuum level. The lines are for this coverage, and include the field of the species in the other cells. In three PBEsol tests outside metals, a quarter of the coverage moved a line by 0.14 to 0.37 eV, or 14 to 27% of the species' change to the vacuum level. A line also depends on its structure: bonds 0.02 Å shorter moved one molecule's Hf 4f by 0.22 eV.", "substrate": {"about": "Its own lines are of a hole on one atom near the clean slab's middle, which is only 4 Å under its outermost atoms, moved by their initial-state shifts to the mean of that element's atoms there.", "binding_energy_eV": {"Si 2p3/2": {"r²SCAN": 107.02, "HSE06": 107.04, "PBEsol": 106.8}, "O 1s": {"r²SCAN": 536.35, "HSE06": 536.3, "PBEsol": 536.35}}, "electronic_permittivity_in_the_slab's_middle_in_r²SCAN": 2.2, "change_of_the_vacuum_level_from_the_clean_face's_in_r²SCAN_eV": 0.11}, "lines": [{"line": "O 1s", "atom": "O1", "which_is": "O, bonded to N and Si of the surface", "atoms_like_it_with_itself": 1, "bond_lengths_ang": {"surface N": [1.45], "surface Si": [1.64]}, "height_over_the_clean_face's_outermost_heavy_atom_ang": 0.1, "binding_energy_eV": {"r²SCAN": 537.13, "HSE06": 537.14, "PBEsol": 537.23}, "shifts": [{"from": "the substrate's own line", "eV": {"r²SCAN": 0.78, "HSE06": 0.84, "PBEsol": 0.88}, "initial-state_part_in_r²SCAN_eV": 0.7, "final-state_part_in_r²SCAN_eV": 0.08}, {"from": "free H2O's O bonded to 2 H", "eV": {"r²SCAN": -2.77, "HSE06": -2.76, "PBEsol": -2.67}, "initial-state_part_in_r²SCAN_eV": -0.29, "final-state_part_in_r²SCAN_eV": -2.48}], "in_r²SCAN": {"bader_charge_without_and_with_the_hole_e": [-1.03, -0.57], "species'_gain_of_bader_electrons_with_the_hole": 0.53, "correction_for_the_hole's_images_already_included_eV": 2.04}}, {"line": "Si 2p3/2", "atom": "Si2", "which_is": "surface Si bonded to 3 O, and to O of the species", "atoms_like_it_with_itself": 1, "bond_lengths_ang": {"O": [1.61, 1.62, 1.62], "species O": [1.64]}, "height_over_the_clean_face's_outermost_heavy_atom_ang": -1.5, "binding_energy_eV": {"r²SCAN": 107.03, "HSE06": 107.06, "PBEsol": 106.82}, "shifts": [{"from": "the substrate's own line", "eV": {"r²SCAN": 0.01, "HSE06": 0.03, "PBEsol": 0.03}, "initial-state_part_in_r²SCAN_eV": -0.03, "final-state_part_in_r²SCAN_eV": 0.04}], "in_r²SCAN": {"bader_charge_without_and_with_the_hole_e": [3.22, 3.48], "correction_for_the_hole's_images_already_included_eV": 1.93}}, {"line": "N 1s", "atom": "N3", "which_is": "surface N bonded to 2 H, and to O of the species", "atoms_like_it_with_itself": 1, "bond_lengths_ang": {"H": [1.02, 1.03], "species O": [1.45]}, "hydrogen_bonds": ["accepted from N, 2.00 Å from the H", "donated to N, 2.05 Å from the H"], "height_over_the_clean_face's_outermost_heavy_atom_ang": 0.4, "binding_energy_eV": {"r²SCAN": 404.9, "HSE06": 404.98, "PBEsol": 404.88}, "in_r²SCAN": {"bader_charge_without_and_with_the_hole_e": [-0.65, -0.76], "correction_for_the_hole's_images_already_included_eV": 2.07}}], "agreement_of_the_functionals": {"shifts_whose_sign_they_agree_on": 2, "shifts_whose_sign_they_disagree_on": 0, "other_shifts_within_0.1_eV_of_zero_in_one_or_more": 1, "their_mean_span": "0.07 eV, or 6% of the shifts' mean size"}, "clean_face's_top_atoms'_binding_energies_in_r²SCAN_eV": ["N bonded to 2 H and Si, 0.0 Å deep: 403.10", "Si bonded to 3 O and N, 1.5 Å deep: 106.83", "O bonded to 2 Si, 1.4 Å deep: 536.55", "Si bonded to 4 O, 2.4 Å deep: 107.11", "N bonded to 2 H and Si, 0.4 Å deep: 403.08", "Si bonded to 3 O and N, 1.9 Å deep: 106.82", "O bonded to 2 Si, 1.9 Å deep: 536.37", "Si bonded to 4 O, 3.0 Å deep: 106.97"], "structure": {"about": "In Å, with z along the outward normal. The atoms with lines are numbered, and the rest of the species and the slab's nearest atoms follow.", "cell_ang": [[12.857, 0.0, 0.0], [-2.052, 12.692, 0.0], [0.0, 0.0, 20.0]], "atoms": ["O1 0.00 0.00 0.00", "Si2 0.07 0.48 -1.56", "N3 -0.86 -1.12 0.33", "H -0.80 -1.13 1.34", "H -1.82 -0.82 0.11", "O 1.32 1.48 -1.54", "O 0.23 -0.74 -2.62", "O -1.30 1.26 -1.96", "H -0.21 -2.95 -0.18", "Si 2.35 2.21 -2.56", "N 0.15 -3.88 -0.40", "Si -2.47 1.24 -3.08", "Si 1.25 -1.92 -3.05", "N -3.77 -0.56 -0.47", "O 1.75 2.01 -4.05", "O 2.48 -1.87 -2.01", "H -4.29 -1.03 0.26", "H -0.08 -4.53 0.35", "H -3.93 0.44 -0.40", "O -3.00 -2.63 -2.05"]}, "run_times": ["the ground state of a slab in VASP, in PBEsol and then r²SCAN and then HSE06, with its answer to a field (121 atoms): 1,323 s on 16 vCPUs (Intel Xeon).", "a core hole of a slab in VASP, in PBEsol and then r²SCAN and then HSE06, 3 runs (121 atoms): 518 to 927 s each on 16 vCPUs (AMD EPYC, Intel Xeon)."]}